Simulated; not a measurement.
{"formula": "Sn3GeO5", "space_group": "P2_1", "property": "lattice thermal conductivity", "of": {"temperature_K": 600}, "method": {"name": "the phonons' Boltzmann equation with three-phonon, four-phonon and isotope scattering, and wave-like tunnelling between branches, on forces from r²SCAN", "program": "The DFT code, phono3py 4.13 and FourPhonon 1.3, with our own scripts for the force constants", "known_error": "In our tests near 300 K, some in PBEsol, crystals that were too anharmonic for this method or had imaginary modes came out at 0.3 to 4 times the measured value."}, "notes": ["The crystal is taken as perfectly ordered, and any mixing of its elements on one kind of site, as in a solid solution, would usually lower the conductivity, and greatly if their masses differ widely.", "An element's sites are numbered in the order in which the structure lists them.", "Wavevectors q are in the reciprocal axes of the conventional cell.", "The values leave out spin–orbit coupling.", "The remaining notes are on the crystal's structure and ground state.", "The gap in r²SCAN is typically 20 to 30% too narrow, by our tests."], "caution": "Some of these results are doubtful; see the notes after them.", "structure": {"cell": {"a": 5.392, "b": 10.031, "c": 5.498, "beta": 93.49}, "sites": [["Sn", "2a", 0.0002, 0, 0.0042], ["Sn", "2a", 0.0592, 0.7475, 0.5074], ["Sn", "2a", 0.4724, 0.2474, 0.0554], ["Ge", "2a", 0.4535, 0.0237, 0.5594], ["O", "2a", 0.1711, 0.6674, 0.8574], ["O", "2a", 0.2388, 0.5762, 0.3614], ["O", "2a", 0.2818, 0.0888, 0.799], ["O", "2a", 0.3212, 0.094, 0.2869], ["O", "2a", 0.4235, 0.8492, 0.5583]], "relaxed_in": "r²SCAN", "starting_structure": "a calculated one from the Open Quantum Materials Database"}, "values": {"conductivity_W_per_m_K": null}, "ground_state": {"method": "r²SCAN", "program": "dft", "energy_above_hull_meV_per_atom": 90, "magnetic_order": "none"}, "notes_on_the_results": {"notes": ["The conductivity isn't settled, since at 600 K the calculated widths of its phonons are on average 19.5% of their frequencies, counting none as over 100%, and we trust this perturbation theory only up to 8%. Without four-phonon scattering, whose calculated rates are unsure once they are so high, the mean width would be 11.4%. The fitted force constants give no imaginary phonon.", "The solution itself came to 0.68 W/(m K), as a mean over directions. That and the figures below may be far off, and count as no values. In our tests, crystals that were too anharmonic mostly came out at 0.4 to 0.9 times their measured conductivities, but CuI at 4 times. The force constants were fitted to the forces in 142 randomly displaced supercells, with Born charges found by perturbation theory with r²SCAN.", "By direction, the solution came to 0.64 W/(m K) along a, 0.64 along b and 0.74 along c, and its principal values are 0.63, 0.64 and 0.77. The lowest lies 19° from a.", "The heat capacity is 2.37 MJ/(m³ K). In displacements as large as classical thermal motion's, the cubic forces are 24% of the harmonic ones. The strongest bonds set that figure, which says little of a loosely held atom. Over all the modes, most of which carry little heat, the phonons' widths are on average 19.5% of their frequencies, and would be 11.4% without four-phonon scattering. Four-phonon collisions make 29% of the scattering of those that carry the heat.", "Half of the heat is carried by phonons below 58 cm⁻¹, and nine tenths below 477, in a spectrum that reaches 758 and whose widest gap runs from 578 to 642. Half is carried by free paths of over 0.56 nm, in modes that hold 2.3% of the heat capacity. Half is carried by phonons that are faster than 1.6 km/s, and half by those that live longer than 0.52 ps. These medians follow whichever modes still carry the heat, so more scattering can raise them.", "By frequency, in steps of 100 cm⁻¹ from zero, the shares of the heat are 61, 13, 7, 4, 5 and 6%, with 4% above 600. By branch, counted from the lowest at each wavevector, the first 6 carry 10, 18, 17, 2, 2 and 2%, and the other 48 together 48%.", "These are the 8 modes with the largest shares of the heat on this mesh of 405 wavevectors, each with its number of equivalent wavevectors, its frequency, speed and lifetime, and their joint share: branch 3 at q = (0, 1/5, 0), ×2, 21 cm⁻¹, 3.0 km/s, 12 ps, 8.0%; branch 2 at q = (1/9, 0, 0), ×2, 18 cm⁻¹, 2.6 km/s, 9.5 ps, 4.5%; branch 2 at q = (0, 0, 1/9), ×2, 14 cm⁻¹, 2.1 km/s, 9.4 ps, 2.9%; branch 1 at q = (0, 1/5, 0), ×2, 11 cm⁻¹, 1.9 km/s, 11 ps, 2.7%; branch 3 at q = (1/9, 0, −1/9), ×2, 32 cm⁻¹, 3.3 km/s, 3.6 ps, 2.5%; branch 2 at q = (1/9, 1/5, 1/9), ×4, 29 cm⁻¹, 2.4 km/s, 3.0 ps, 1.8%; branch 1 at q = (1/9, 0, 1/9), ×2, 23 cm⁻¹, 2.2 km/s, 5.6 ps, 1.6%; branch 1 at q = (1/9, 1/5, 0), ×4, 16 cm⁻¹, 1.9 km/s, 3.5 ps, 1.6%. The modes nearest Γ also stand for the longer waves that the mesh misses, so their shares, and those of the lowest frequencies, depend on the mesh. The four-phonon rates are sampled at random, so the lifetime and share of a mode that is scattered mostly that way can be far off.", "It would be 18% higher without four-phonon scattering, the same with one isotope of each element, and the same by relaxation times, which treat every collision as resisting the flow. Tunnelling between modes gives 74% of it, or 0.50 W/(m K), which is left out of the shares of the heat above. Our own correction for the longest sound waves, which phono3py's mesh samples poorly, gives 4% of the conductivity. In grains of 100 nm, whose walls scatter every phonon, it is 0.67 W/(m K), or 99% as much. That includes 0.50 W/(m K) of tunnelling, which was calculated again with the walls' scattering added to the modes' widths. Of the heat in those grains, tunnelling aside, half is carried below 66 cm⁻¹ and nine tenths below 485, and the lowest three branches carry 42%. With tunnelling, the conductivity within such a grain is 0.63 W/(m K) along a, 0.62 along b and 0.74 along c. Tunnelling isn't calculated again for the mean values without four-phonon scattering and with one isotope of each element, but is held at 0.50 W/(m K).", "By the fitted force constants, the lowest optical mode at Γ is 34 cm⁻¹, with 86% of its kinetic energy on Sn (46% on Sn1 and 20% on Sn3); and the lowest mode of the waves that double the cell, at q = (1/2, 0, 1/2), is 23 cm⁻¹, with 98% of its kinetic energy on Sn (79% on Sn1 and 11% on Sn3). Under 40 cm⁻¹ the fit can be off by tens of cm⁻¹, and can hide a weak instability. A mode can be low because its atoms are heavy, so these shares needn't show which atom is held most loosely.", "At 600 K its phonons are strongly damped. Heat then also shifts their frequencies, which is left out, and can change the value by a third or more.", "A separate calculation of its harmonic spectrum, by frozen waves, found no imaginary mode at its own wavevectors."]}, "run_times": {"this_property": ["Drawing of randomly displaced supercells: 3 s on 4 vCPUs (AMD EPYC).", "r²SCAN single point, 146 runs: from 7 s (54 atoms, 6 k-points) to 33 s (90 atoms, 2×2×2 k-mesh) on 16 vCPUs (AMD EPYC), summing to 41 min.", "r²SCAN DFPT permittivity and Born charges with their ground state (18 atoms, 60 k-points, further k-points of its own for the field's response): 32 s on 16 vCPUs (AMD EPYC).", "phono3py and FourPhonon, phonon Boltzmann transport with three-phonon scattering and randomly sampled four-phonon processes, after a fit of force constants to given forces (18 atoms, 405 three-phonon q-points): 8.4 min on 16 vCPUs (AMD EPYC).", "Together these used 13 vCPU-hours."]}}